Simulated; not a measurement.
{"material": "MoSe₂ on ZrS₂", "family": "stacked monolayers of transition-metal dichalcogenides", "design": {"first": "ZrS2", "second": "MoSe2"}, "what": "The band offsets of one monolayer on another. The barrier for an electron is the second sheet's conduction edge less the first's, and for a hole the first's valence edge less the second's. Where a sheet's two faces are of different elements, the one named last faces the other sheet. A polar sheet's free structure may be given either way up. No sheet's stability was tested. Structures are Cartesian, in Å.", "method": "Each free sheet is relaxed in r²SCAN+rVV10 within its structure type, after a rough relaxation in PBEsol. Its band edges against the vacuum are HSE06's, with r²SCAN's shift by spin–orbit coupling. A slightly strained common cell, relaxed in r²SCAN+rVV10, adds the dipole that joining makes. It stands for a twisted or incommensurate stack, on which the spacing and binding depend. The sheets' mixing of states and screening of each other are left out, as are excitons, and an alloy is one ordered cell. All is in VASP, without spin polarisation.", "check_against_measurements": {"summary": "Five measured barriers for electrons, all between dichalcogenides of Mo, W or Pt, were missed by 0.07 eV on average, and the difference between two that share a sheet by 0.13 eV, against 0.29 for predicting no change. Three are differences of excitons' energies that neglect their binding, so are probably too small (Baranowski 2017, Catanzaro 2023, Zhao 2024), one is converted from a valence offset (Li 2021, with Goryca 2019's gaps), and the only one from tunnelling spectra was missed by 0.26 eV (Zhang 2025). No polar sheet, no sheet of Zr, Hf or Pd, and no gap or binding energy was checked.", "properties": {"barrier for electrons": {"bar": "missed, with only five measured junctions and four independent changes, where it asks for six of each (their error in a change was 0.13 eV, against 0.29 for predicting none)", "least_change_taken_as_resolved": "0.3 eV"}}, "failed": {"barrier for holes": "an error in a change of 1.12 eV, against a bar of 0.35 and 1.07 for predicting no change, mostly through three doubtful measurements among nine"}}, "first": {"name": "ZrS2", "formula": "ZrS2", "structure_type": "octahedra, like CdI₂", "edges_against_the_facing_vacuum_eV": {"r2SCAN": {"valence": -6.782, "conduction": -5.244}, "HSE06": {"valence": -7.099, "conduction": -5.074}, "HSE06_with_spin_orbit_shift": {"valence": -7.056, "conduction": -5.076}}, "edges_in_this_cell's_zone": ["Γ", "M"], "gap_eV": 1.981, "least_direct_gap_eV": 2.562, "vacuum_rise_from_far_to_facing_side_eV": -0.0, "before_relaxing": {"symbols": ["S", "Zr", "S"], "cell": [[3.6751, 0.0, 0.0], [-1.83755, 3.18273, 0.0], [0.0, 0.0, 16.900193]], "positions": [[-0.0, 2.12182, 7.0], [0.0, 0.0, 8.450097], [1.83755, 1.06091, 9.900193]]}, "relaxed": {"symbols": ["S", "Zr", "S"], "cell": [[3.678316, 0.0, 0.0], [-1.839158, 3.185515, 0.0], [0.0, 0.0, 16.88292]], "positions": [[-0.0, 2.123677, 7.0], [-0.0, 0.0, 8.44146], [1.839158, 1.061838, 9.88292]]}}, "second": {"name": "MoSe2", "formula": "MoSe2", "structure_type": "trigonal prisms, like MoS₂", "edges_against_the_facing_vacuum_eV": {"r2SCAN": {"valence": -5.551, "conduction": -3.987}, "HSE06": {"valence": -5.744, "conduction": -3.84}, "HSE06_with_spin_orbit_shift": {"valence": -5.643, "conduction": -3.849}}, "edges_in_this_cell's_zone": ["K", "K"], "gap_eV": 1.795, "least_direct_gap_eV": 1.795, "vacuum_rise_from_far_to_facing_side_eV": 0.0, "before_relaxing": {"symbols": ["Se", "Mo", "Se"], "cell": [[3.3536, 0.0, 0.0], [-1.6768, 2.904303, 0.0], [0.0, 0.0, 17.349461]], "positions": [[-0.0, 1.936202, 7.0], [0.0, 0.0, 8.674731], [-0.0, 1.936202, 10.349461]]}, "relaxed": {"symbols": ["Se", "Mo", "Se"], "cell": [[3.307754, 0.0, 0.0], [-1.653877, 2.864599, 0.0], [0.0, 0.0, 17.318361]], "positions": [[-0.0, 1.909733, 7.0], [-0.0, 0.0, 8.65918], [-0.0, 1.909733, 10.318361]]}}, "alignment": "type II, with electrons in ZrS₂ and holes in MoSe₂, 0.66 eV apart", "barriers_from_first_into_second_eV": {"electron": 1.131, "hole": -1.317}, "stack": {"principal_strains": [[0.0099, 0.0099], [-0.0096, -0.0096]], "spacing_A": 3.429, "rigid_binding_meV_per_A2": 15.53, "rise_of_second_sheet_by_the_dipole_eV": -0.096, "before_relaxing": {"symbols": ["S", "Zr", "S", "S", "Zr", "S", "S", "Zr", "S", "S", "Zr", "S", "S", "Zr", "S", "S", "Zr", "S", "S", "Zr", "S", "Se", "Mo", "Se", "Se", "Mo", "Se", "Se", "Mo", "Se", "Se", "Mo", "Se", "Se", "Mo", "Se", "Se", "Mo", "Se", "Se", "Mo", "Se", "Se", "Mo", "Se", "Se", "Mo", "Se"], "cell": [[9.828051, 0.0, 0.0], [-4.914026, 8.511342, 0.0], [0.0, 0.0, 23.540281]], "positions": [[4.212022, 0.810604, 7.0], [6.318033, 1.215906, 8.44146], [4.914026, 2.837114, 9.88292], [3.510018, 4.458322, 7.0], [5.616029, 4.863624, 8.44146], [4.212022, 6.484832, 9.88292], [0.702003, 2.02651, 7.0], [2.808015, 2.431812, 8.44146], [1.404008, 4.05302, 9.88292], [2.808014, 8.10604, 7.0], [0.0, 0.0, 8.44146], [8.424044, 1.621208, 9.88292], [-0.0, 5.674228, 7.0], [2.106011, 6.07953, 8.44146], [0.702004, 7.700738, 9.88292], [7.020036, 3.242416, 7.0], [-0.702004, 3.647718, 8.44146], [-2.106011, 5.268926, 9.88292], [-3.510019, 6.890134, 7.0], [-1.404007, 7.295436, 8.44146], [2.106011, 0.405302, 9.88292], [-1.328008, 4.898523, 16.540281], [-2.966017, 5.844228, 14.881101], [-1.328008, 4.898523, 13.22192], [1.948009, 4.898523, 16.540281], [0.31, 5.844228, 14.881101], [1.948009, 4.898523, 13.22192], [5.224026, 4.898523, 16.540281], [3.586017, 5.844228, 14.881101], [5.224026, 4.898523, 13.22192], [0.31, 2.061409, 16.540281], [-1.328009, 3.007114, 14.881101], [0.31, 2.061409, 13.22192], [3.586017, 2.061409, 16.540281], [1.948009, 3.007114, 14.881101], [3.586017, 2.061409, 13.22192], [6.862034, 2.061409, 16.540281], [5.224026, 3.007114, 14.881101], [6.862034, 2.061409, 13.22192], [-2.966017, 7.735637, 16.540281], [0.31, 0.17, 14.881101], [-2.966017, 7.735637, 13.22192], [0.31, 7.735637, 16.540281], [3.586017, 0.17, 14.881101], [0.31, 7.735637, 13.22192], [3.586017, 7.735637, 16.540281], [6.862034, 0.17, 14.881101], [3.586017, 7.735637, 13.22192]]}, "relaxed": {"symbols": ["S", "Zr", "S", "S", "Zr", "S", "S", "Zr", "S", "S", "Zr", "S", "S", "Zr", "S", "S", "Zr", "S", "S", "Zr", "S", "Se", "Mo", "Se", "Se", "Mo", "Se", "Se", "Mo", "Se", "Se", "Mo", "Se", "Se", "Mo", "Se", "Se", "Mo", "Se", "Se", "Mo", "Se", "Se", "Mo", "Se", "Se", "Mo", "Se"], "cell": [[9.828051, 0.0, 0.0], [-4.914026, 8.511342, 0.0], [0.0, 0.0, 23.624994]], "positions": [[4.209415, 0.812209, 7.000906], [6.317574, 1.216269, 8.426519], [4.916499, 2.837774, 9.856536], [3.511338, 4.459806, 7.000683], [5.61609, 4.863517, 8.426778], [4.210159, 6.484614, 9.855568], [0.702839, 2.025731, 7.0], [2.807012, 2.432261, 8.427007], [1.399434, 4.048289, 9.851812], [2.809202, 8.108195, 7.00044], [-5e-05, 0.000295, 8.428284], [8.426852, 1.621506, 9.857099], [-0.000397, 5.673719, 7.002133], [2.107258, 6.081066, 8.425738], [0.706755, 7.699607, 9.845584], [7.020194, 3.239627, 7.000548], [-0.701427, 3.646141, 8.426461], [-2.110103, 5.273594, 9.850178], [-3.511797, 6.890099, 7.000455], [-1.405644, 7.295155, 8.42543], [2.106063, 0.406631, 9.854379], [-1.327079, 4.897714, 16.624306], [-2.965724, 5.842145, 14.953365], [-1.324467, 4.896427, 13.286134], [1.949916, 4.898549, 16.624093], [0.31115, 5.843813, 14.956433], [1.950437, 4.902428, 13.284296], [5.224954, 4.898298, 16.623278], [3.587818, 5.845423, 14.952673], [5.224418, 4.897526, 13.277902], [0.311135, 2.061296, 16.62266], [-1.327475, 3.005364, 14.952099], [0.311421, 2.061799, 13.277361], [3.586608, 2.061925, 16.623339], [1.948339, 3.007443, 14.952], [3.583545, 2.060416, 13.279338], [6.862728, 2.061948, 16.623189], [5.223237, 3.006967, 14.951632], [6.858992, 2.061916, 13.278938], [-2.965892, 7.735331, 16.623579], [0.309923, 0.170002, 14.951106], [-2.967234, 7.730508, 13.282193], [0.310654, 7.736246, 16.624994], [3.583728, 0.170173, 14.9545], [0.305937, 7.735609, 13.291165], [3.587198, 7.736325, 16.623202], [6.861746, 0.171206, 14.953791], [3.58321, 7.737955, 13.280009]]}}, "run_times": ["r²SCAN+rVV10 relaxation of a free sheet in VASP, on 9×9 k-points (3 atoms): 298 s on 16 vCPUs (Intel Xeon).", "r²SCAN and HSE06 bands of a free sheet in VASP, on 12×12 k-points (3 atoms): 104 s on 16 vCPUs (Intel Xeon).", "r²SCAN bands of a free sheet with spin–orbit coupling in VASP, on 24×24 k-points (3 atoms): 201 s on 16 vCPUs (AMD EPYC).", "r²SCAN+rVV10 relaxation of a free sheet in VASP, on 10×10 k-points (3 atoms): 293 s on 16 vCPUs (Intel Xeon).", "r²SCAN and HSE06 bands of a free sheet in VASP, on 18×18 k-points (3 atoms): 258 s on 16 vCPUs (Intel Xeon).", "r²SCAN bands of a free sheet with spin–orbit coupling in VASP, on 36×36 k-points (3 atoms): 449 s on 16 vCPUs (Intel Xeon).", "r²SCAN+rVV10 search for the stack's spacing in VASP, on 3×3 k-points (48 atoms): 6,052 s on 16 vCPUs (Intel Xeon).", "r²SCAN+rVV10 relaxation of the stack in VASP, on 3×3 k-points (48 atoms): 3,603 s on 16 vCPUs (Intel Xeon).", "r²SCAN+rVV10 energy and dipole of the stack in VASP, on 3×3 k-points (48 atoms): 1,115 s on 16 vCPUs (AMD EPYC).", "r²SCAN+rVV10 energy and dipole of the stack's lower sheet in VASP, on 3×3 k-points (21 atoms): 919 s on 16 vCPUs (Intel Xeon).", "r²SCAN+rVV10 energy and dipole of the stack's upper sheet in VASP, on 3×3 k-points (27 atoms): 962 s on 16 vCPUs (AMD EPYC)."]}